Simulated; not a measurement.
{"formula": "Na2O2", "space_group": "P-62m", "property": "relaxed structure and ground state", "method": {"name": "PBE0", "program": "dft", "in_general": "The crystal is relaxed with density functional theory in a plane-wave PAW code, using PBE0, a hybrid functional with a quarter of exact exchange, with spin. DFT starts from a learned potential's guess (PET-MAD or PET-OMat) where that lies near the starting structure, and from the starting structure too where the guess goes far. A few collinear magnetic orders are tried wherever a moment survives, and the relaxation keeps the starting symmetry unless such an order lowers it. All this is at 0 K, for perfectly ordered crystals, without zero-point energy, spin–orbit coupling, a Hubbard U or long-range dispersion forces. Here r²SCAN relaxes each crystal first and searches its magnetic orders. PBE0 then relaxes it again on a coarser k-mesh, and its energy is corrected to the usual mesh by the change that r²SCAN shows between the two. In HSE06, where we tested it, that leaves an error of about 2 meV per atom in an insulator, and up to 20 in a metal. Where both functionals give a crystal no moments and a gap of over 0.15 eV, and r²SCAN shows that the coarser mesh displaces its structure, that is corrected in the same way.", "caveats": ["PBE0 is meant for wide gaps. In our tests, those that it put under 5 eV were 0.5 eV too wide on average, though ZnO's and AgCl's were a little too narrow."]}, "notes": ["Its formula, as written here, counts as 2 formula units."], "values": {"volume_Å3_per_atom": 12.28, "density_g_per_cm3": 2.64, "formation_energy_eV_per_atom": -1.07, "band_gap_eV": 4.76, "least_direct_gap_eV": 5.21, "magnetic_order": "none"}, "structure": {"cell": {"a": 6.182, "c": 4.451}, "sites": [["Na", "3f", 0.2985, 0, 0], ["Na", "3g", 0.6327, 0, 0.5], ["O", "2e", 0, 0, 0.3327], ["O", "4h", "1/3", "2/3", 0.169]], "relaxed_in": "PBE0", "starting_structure": "a measured one from the Crystallography Open Database", "before_relaxation": {"space_group": "P-62m", "cell": {"a": 6.22, "c": 4.47}, "sites": [["Na", "3f", 0.276, 0, 0], ["Na", "3g", 0.634, 0, 0.5], ["O", "2e", 0, 0, 0.333], ["O", "4h", "1/3", "2/3", 0.167]]}}, "measured": ["Measured at an unlisted temperature: a = 6.220 Å and c = 4.470 Å (Tallman et al., Journal of the American Chemical Society 79, 2979, 1957; COD 4124685). The relaxed volume is 1.6% smaller. In the measured cell, the relaxed fractional coordinates put every atom within 0.14 Å of its measured place."], "notes_on_the_results": {"notes": ["Relaxed Na₂O₂ (its formula unit is taken as NaO): space group P-62m, 12 atoms in the primitive cell, 12.28 Å³ per atom, 2.64 g/cm³", "Neighbours: Na1 has 6 O (4 at 2.30 and 2 at 2.37 Å). Na2 has 6 O (2 at 2.39 and 4 at 2.46 Å). O1 has 1 O at 1.49 Å and 6 Na (3 at 2.37 and 3 at 2.39 Å). O2 has 1 O at 1.50 Å and 6 Na (3 at 2.30 and 3 at 2.46 Å). The shortest Na–Na distance is 3.04 Å.", "DFT ends in this structure both from the starting structure and from a learned potential's guess. Those two relaxations were in r²SCAN, from whose result PBE0 went on.", "Formation energy: −1.070 eV per atom, from bcc Na (space group Im-3m) and O₂ molecules.", "Magnetism: no moments.", "r²SCAN had relaxed the crystal to 12.13 Å³ per atom.", "Band gap (PBE0): 4.76 eV, indirect, from Γ to A. The least direct gap is 5.21 eV, at A. On this structure r²SCAN's gap is 2.59 eV, and its least direct gap is 3.03 eV. PBE0 is meant for wide gaps. In our tests, those that it put under 5 eV were 0.5 eV too wide on average, though ZnO's and AgCl's were a little too narrow."]}, "run_times": {"this_calculation": ["r²SCAN single point, 5 runs (12 atoms): from 4 s (45 k-points) to 10 s (80 k-points, spin-polarised) on 4 vCPUs, summing to 39 s.", "r²SCAN relaxation, 2 runs (12 atoms, 80 k-points): 6 s (5 steps) and 13 s (7 steps) on 4 vCPUs.", "PBE0 relaxation (12 atoms, 45 k-points, 5 steps): 23 s on 16 vCPUs (Intel Xeon).", "r²SCAN single point with band energies, 3 runs (12 atoms, 80 k-points): from 5 s (bands at 13 k-points) to 9 s (bands at 65 k-points) on 4 vCPUs (Intel Xeon), summing to 21 s.", "PBE0 single point with band energies (12 atoms, 80 k-points, bands at 1 k-point): 13 s on 16 vCPUs (AMD EPYC).", "Together these used 15 vCPU-minutes."]}}